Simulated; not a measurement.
{"material": "amorphous HfO₂", "defect": "Be in place of Hf", "method": "These results are calculated by density functional theory, in the hybrid HSE06 unless a key names another functional. The film is modelled by 6 periodic cells, with no surface, which were chosen from 12 for a low energy and a wide gap. First the learned potential PET-MAD-S 1.6 quenched them from the melt at about 70 K/ps, with springs to keep hot anions from pairing. r²SCAN then aged each by keeping whichever of over 100 local disturbances lowered it, and r²SCAN+rVV10 relaxed it to zero stress. Plain r²SCAN then relaxed its atoms once more. Each site is a random Hf atom of a cell. The film only relaxes about the defect, and isn't melted or annealed with it, so an impurity that was there during growth may be bonded otherwise. Our plane-wave PAW DFT code relaxed each charge at fixed volume and spin, first in r²SCAN (500 eV) from distorted starts and from the neighbouring charges' structures, and then in HSE06 (450 eV) from the best of those, at Γ. Spin–orbit coupling and zero-point motion are left out. Charged cells have Kumagai and Oba's correction, and vertical levels that of Gake et al., both in our own code, with the film's dielectric constants from perturbation theory in r²SCAN, at Γ in one to three of its cells.", "known_error": "In our tests, mostly on vacancies, H and main-group guests in oxides and nitrides, a site's thermodynamic level in HSE06 moved by 0.05 eV in VASP at the same structures (root mean square), by 0.2 in a cell four times as large, and by 0.2 with 60% more starts, which moved a mean of six sites by 0.1. Most hardly moved, and a few by 1 eV or more. Those starts moved HSE06's vertical levels by 0.4 eV, and formation energies in both HSE06 and r²SCAN by 0.2, apart from two sites in Si₃N₄. Where we compared them, HSE06's gaps of such cells lay from about 1.5 eV under measured ones (SiO₂ and AlN) to about 1 over (Nb₂O₅), so whether a level near an edge is in a real film's gap isn't settled.", "check_against_measurements": "In HSE06, eleven vertical levels in amorphous oxides were 0.9 eV from measured absorption, photoemission and detrapping energies (root mean square), which misses our bar of 0.6, though an absorption also has the attraction that these leave out. The error in a change was 1.2 eV, against 2.1 for predicting none. HSE06's thermodynamic levels in two silicate glasses failed against redox potentials in melts: under 80% of pairs were in order, and changes were worse than predicting none. A melt compensates each charge and these cells don't, and the errors follow the defect's charge, by about 1 eV for each unit.", "definitions": "A level is the Fermi level at which two relaxed charges are equal in energy, whatever barrier lies between them. A vertical level keeps the atoms of its first charge, and has no attraction between electron and hole. Each method's edges are its own highest filled and lowest empty levels of the same cell with nothing added. They can be tail states, and they and the film's own traps can lie on the miscoordinated atoms that a fast quench leaves. U is the level at which a charge gains an electron less that at which it loses one. It is given only at sites where every carrier is on or beside the defect, and the spin on the Be changes in both steps with no bond between anions made or broken, so its mean needn't be the difference of the mean levels. A carrier counts as spread if under about half of it lies in a sphere of 15 atoms' volume. So small a cell can't hold a shallow, hydrogen-like state. A state with no unpaired electron is spin-restricted. Each method has its own state of each charge, which is the lowest that it found, except that one with a spread carrier has to be 0.7 eV lower to count, and one with a carrier trapped elsewhere 0.5 eV. Charges that weren't tried can be lower, as the film itself can trap further carriers. A bond is any contact within 0.45 Å of the covalent radii's sum that no third atom bridges at over 80°. Formation energies have the Fermi level at the method's own valence edge, and exchange atoms with hcp Be and hcp Hf. They leave out what the glass itself gained, where undoing the defect shows a gain. If the Be held all the change, its formal valence would be the charge plus 4. An atom's spin or share is that in its Voronoi cell.", "charges_tried": ["0", "−1", "−2"], "site": "5 of 6", "place_angstrom": [1.32, 6.04, 6.31], "bonds_of_the_Hf_that_was_there_in_r2scan": "O at 1.98, O at 2.02, O at 2.06, O at 2.12, O at 2.12, O at 2.44 Å", "the_host_cells_atoms_by_number_of_bonds_in_r2scan": {"Hf": {"5": 1, "6": 17, "7": 16, "8": 1, "9": 1}, "O": {"2": 2, "3": 48, "4": 22}}, "structure_before_relaxing_made_from_the_r2scan_host": {"lattice_angstrom": [[11.121, 0.202, -0.323], [0.203, 11.042, -0.149], [-0.323, -0.149, 10.817]], "positions_angstrom": {"Hf1": [4.98, 5.27, 3.17], "Hf2": [10.66, 5.91, 9.07], "Hf3": [10.78, 9.32, 4.62], "Hf4": [8.72, 0.39, 9.89], "Hf5": [2.32, 7.56, 9.04], "Hf6": [1.1, 0.61, 3.82], "Hf7": [5.89, 2.84, 9.09], "Hf8": [9.4, 3.11, 7.99], "Hf9": [2.0, 3.44, 8.98], "Hf10": [10.93, 4.09, 4.29], "Hf11": [3.6, 10.79, 1.56], "Hf12": [7.27, 9.58, 3.83], "Hf13": [7.41, 6.51, 8.43], "Hf14": [3.95, 2.83, 0.96], "Hf15": [3.06, 3.45, 5.33], "Hf16": [5.07, 8.08, 0.46], "Hf17": [4.77, 7.04, 6.09], "Hf18": [9.9, 5.91, 1.85], "Hf19": [1.15, 1.34, 0.29], "Hf20": [9.69, 2.65, 1.61], "Hf21": [2.74, 8.35, 3.7], "Hf22": [10.43, 8.99, 8.41], "Hf23": [6.66, 0.23, 1.15], "Hf24": [2.11, 5.66, 0.87], "Hf25": [8.87, 1.4, 5.24], "Hf26": [3.83, 10.67, 5.91], "Hf27": [0.79, 0.04, 7.75], "Hf28": [7.2, 9.42, 6.94], "Hf29": [5.41, 1.33, 4.02], "Hf30": [8.52, 8.48, 0.38], "Hf31": [6.93, 5.32, 0.62], "Hf32": [4.43, 10.72, 9.2], "Hf33": [6.43, 3.91, 5.71], "Hf34": [0.59, 8.79, 1.26], "Hf35": [8.18, 6.65, 5.09], "O36": [8.67, 4.35, 1.07], "O37": [10.14, 7.97, 1.64], "O38": [5.57, 1.1, 10.1], "O39": [9.6, 5.77, 3.84], "O40": [1.12, 7.64, 5.08], "O41": [0.56, 7.69, 10.29], "O42": [5.56, 6.47, 1.66], "O43": [5.19, 10.17, 0.38], "O44": [9.01, 8.42, 4.2], "O45": [1.25, 2.38, 4.8], "O46": [3.94, 3.25, 9.78], "O47": [5.96, 7.8, 7.59], "O48": [0.91, 9.47, 3.23], "O49": [6.46, 4.76, 9.46], "O50": [1.7, 5.43, 9.55], "O51": [2.92, 0.15, 7.9], "O52": [0.31, 6.98, 7.92], "O53": [10.58, -0.02, 9.11], "O54": [3.12, 10.57, 3.61], "O55": [3.07, 6.75, 7.3], "O56": [9.07, 7.45, 9.44], "O57": [3.5, 6.95, 0.02], "O58": [9.49, 2.67, 3.74], "O59": [3.82, 1.52, 5.39], "O60": [0.0, 3.83, 8.78], "O61": [4.81, 3.33, 3.99], "O62": [5.56, 10.47, 4.6], "O63": [1.73, 7.18, 2.15], "O64": [0.06, 5.55, 0.54], "O65": [4.97, 1.23, 2.02], "O66": [7.13, 9.21, 1.81], "O67": [4.55, 5.03, 5.66], "O68": [10.21, 1.58, 6.78], "O69": [8.44, 3.38, 6.28], "O70": [6.57, 8.01, 5.03], "O71": [6.51, 7.24, 10.26], "O72": [10.36, 2.31, -0.39], "O73": [5.53, 10.49, 7.42], "O74": [10.8, 5.14, 6.0], "O75": [7.87, 2.03, 8.84], "O76": [2.0, 3.34, 0.27], "O77": [7.16, 0.42, 3.14], "O78": [8.53, 7.67, 6.91], "O79": [7.39, 10.06, 10.35], "O80": [1.75, 4.89, 4.66], "O81": [3.7, 8.69, 5.56], "O82": [8.36, -1.0, 8.35], "O83": [6.99, 5.67, 6.59], "O84": [2.42, 1.56, 2.18], "O85": [3.38, 4.58, 2.01], "O86": [4.05, 6.82, 4.01], "O87": [1.18, 1.61, 9.02], "O88": [6.84, 5.29, 4.09], "O89": [5.77, 3.83, 1.31], "O90": [3.92, 8.78, 2.04], "O91": [2.39, 3.99, 7.09], "O92": [8.87, 5.04, 8.53], "O93": [8.27, 1.39, 0.86], "O94": [10.12, 9.84, -0.04], "O95": [8.08, 10.58, 5.48], "O96": [11.11, 1.24, 1.8], "O97": [1.44, 9.28, 8.47], "O98": [1.82, 10.35, 0.72], "O99": [5.49, 3.0, 7.24], "O100": [10.67, 9.74, 6.53], "O101": [1.69, 10.79, 5.66], "O102": [6.91, 2.06, 5.01], "O103": [10.45, 11.26, 4.11], "O104": [3.31, 0.96, -0.1], "O105": [8.13, 6.72, 1.45], "O106": [3.96, 8.71, 9.39], "O107": [11.02, 4.19, 2.27], "Be108": [1.32, 6.04, 6.31]}}, "gap_in_hse06_ev": 5.72, "gap_in_r2scan_ev": 4.56, "levels": [{"charges": "0/−1", "above_valence_edge_in_hse06_ev": 2.59, "below_conduction_edge_in_hse06_ev": 3.12, "above_valence_edge_in_r2scan_ev": 1.54, "notes_on_hse06": ["Here the spin changes on the atoms beside the Be, and hardly on the Be itself."]}, {"charges": "−1/−2", "above_valence_edge_in_hse06_ev": 1.82, "below_conduction_edge_in_hse06_ev": 3.9, "above_valence_edge_in_r2scan_ev": 1.09, "notes_on_hse06": ["Here the spin changes on the atoms beside the Be, and hardly on the Be itself."]}, {"charges": "0/−2", "above_valence_edge_in_hse06_ev": 2.2, "below_conduction_edge_in_hse06_ev": 3.51, "above_valence_edge_in_r2scan_ev": 1.32}], "vertical_levels": [{"from_charge": "−1", "to_charge": "−2", "above_valence_edge_in_hse06_ev": 3.6, "below_conduction_edge_in_hse06_ev": 2.11}, {"from_charge": "−2", "to_charge": "−1", "above_valence_edge_in_hse06_ev": 0.4, "below_conduction_edge_in_hse06_ev": 5.31}], "states_in_hse06": [{"charge": "0", "unpaired_electrons": 0, "carriers": "on or beside the defect", "lowest_of_the_charges_tried_at_fermi_levels": "below 2.20 eV", "formation_energy_in_r2scan_ev": 5.61, "bonds_of_the_added_Be": "O at 1.63, O at 1.70, O at 1.70, O at 1.71 Å", "new_bonds_between_anions": ["O74–O80 at 1.47 Å"], "other_minima": [{"uncorrected_energy_over_this_in_hse06_ev": 0.3, "unpaired_electrons": 0}, {"uncorrected_energy_over_this_in_hse06_ev": 0.65, "unpaired_electrons": 0}], "unpaired_electrons_tried_in_either_method": [0, 2], "starts": {"HSE06": 3, "r²SCAN": 21}, "largest_force_ev_per_angstrom": 0.033, "relaxed_positions_of_atoms_that_moved_over_0.15_angstrom": {"Hf8": [9.67, 3.0, 8.01], "Hf10": [10.77, 4.06, 4.41], "Hf17": [4.52, 7.07, 6.14], "Hf22": [10.38, 8.88, 8.2], "Hf29": [5.55, 1.47, 4.04], "Hf33": [6.23, 4.05, 5.75], "O39": [9.64, 5.8, 4.01], "O47": [5.95, 7.58, 7.53], "O52": [0.25, 6.89, 7.77], "O53": [10.58, -0.23, 9.13], "O55": [2.8, 6.84, 7.16], "O58": [9.45, 2.58, 3.61], "O59": [3.82, 1.58, 5.22], "O60": [0.16, 3.93, 8.49], "O61": [4.84, 3.47, 4.09], "O62": [5.54, 10.61, 4.52], "O67": [4.45, 5.03, 5.97], "O68": [10.12, 1.3, 6.91], "O69": [9.44, 3.45, 6.0], "O74": [12.17, 5.29, 5.61], "O80": [1.59, 4.93, 4.58], "O83": [7.33, 5.46, 6.59], "O88": [6.72, 5.45, 4.14], "O89": [5.77, 3.93, 1.43], "O91": [2.76, 3.14, 7.23], "O92": [8.98, 4.94, 8.55], "O94": [10.04, 9.93, 0.19], "O99": [5.64, 2.94, 7.28], "O102": [7.04, 2.29, 5.09], "Be108": [1.27, 6.71, 6.42]}}, {"charge": "−1", "unpaired_electrons": 1, "carriers": "on or beside the defect", "formation_energy_in_r2scan_ev": 7.15, "correction_included_in_hse06_ev": 0.42, "bonds_of_the_added_Be": "O at 1.63, O at 1.66, O at 1.68, O at 1.83 Å", "atoms_with_most_spin": [{"atom": "O74", "spin": 0.68, "from_the_added_atom_angstrom": 1.7, "bonds": "Be at 1.68, Hf at 2.13, Hf at 2.33 Å"}, {"atom": "O39", "spin": 0.25, "from_the_added_atom_angstrom": 3.2, "bonds": "Hf at 2.06, Hf at 2.10, Hf at 2.12 Å"}], "other_minima": [{"uncorrected_energy_over_this_in_hse06_ev": 1.05, "unpaired_electrons": 1}], "unpaired_electrons_tried_in_either_method": [1], "starts": {"HSE06": 3, "r²SCAN": 12}, "largest_force_ev_per_angstrom": 0.025, "relaxed_positions_of_atoms_that_moved_over_0.15_angstrom": {"Hf3": [10.74, 9.26, 4.46], "Hf8": [9.62, 2.99, 8.01], "Hf10": [10.67, 4.15, 4.49], "Hf15": [2.87, 3.55, 5.39], "Hf17": [4.62, 7.08, 6.13], "Hf22": [10.36, 8.85, 8.14], "Hf29": [5.5, 1.46, 4.05], "Hf33": [6.22, 4.05, 5.72], "O39": [9.38, 5.66, 3.74], "O41": [0.46, 7.66, 10.15], "O45": [1.12, 2.5, 4.73], "O52": [0.3, 6.83, 7.73], "O53": [10.58, -0.27, 9.12], "O55": [3.2, 6.78, 7.38], "O58": [9.4, 2.59, 3.6], "O59": [3.78, 1.58, 5.23], "O60": [0.14, 3.9, 8.42], "O67": [4.44, 5.02, 5.85], "O68": [10.11, 1.3, 6.9], "O69": [9.33, 3.42, 6.0], "O70": [6.58, 8.15, 5.12], "O74": [10.19, 6.14, 5.6], "O80": [1.31, 4.95, 5.44], "O83": [7.22, 5.53, 6.61], "O88": [6.71, 5.46, 4.15], "O91": [2.75, 3.15, 7.21], "O94": [10.04, 9.95, 0.22], "O97": [1.41, 9.16, 8.27], "O99": [5.63, 2.98, 7.29], "O100": [10.65, 9.69, 6.37], "O102": [7.0, 2.27, 5.1], "O107": [10.98, 4.21, 2.42], "Be108": [0.69, 6.38, 5.99]}}, {"charge": "−2", "unpaired_electrons": 0, "lowest_of_the_charges_tried_at_fermi_levels": "above 2.20 eV", "formation_energy_in_r2scan_ev": 8.25, "correction_included_in_hse06_ev": 1.03, "bonds_of_the_added_Be": "O at 1.61, O at 1.70, O at 1.70, O at 1.82 Å", "other_minima": [{"uncorrected_energy_over_this_in_hse06_ev": 0.21, "unpaired_electrons": 0}], "unpaired_electrons_tried_in_either_method": [0], "starts": {"HSE06": 3, "r²SCAN": 9}, "largest_force_ev_per_angstrom": 0.017, "relaxed_positions_of_atoms_that_moved_over_0.15_angstrom": {"Hf8": [9.59, 3.02, 7.98], "Hf10": [10.6, 4.27, 4.5], "Hf15": [2.83, 3.56, 5.39], "Hf22": [10.39, 8.88, 8.18], "Hf29": [5.49, 1.46, 4.06], "Hf33": [6.21, 4.06, 5.73], "O36": [8.69, 4.35, 0.92], "O39": [9.21, 5.55, 3.58], "O45": [1.1, 2.51, 4.73], "O52": [0.39, 6.9, 7.79], "O53": [10.6, -0.24, 9.14], "O55": [3.28, 6.8, 7.42], "O58": [9.39, 2.61, 3.6], "O59": [3.77, 1.57, 5.23], "O60": [0.13, 3.88, 8.43], "O64": [0.09, 5.44, 0.45], "O67": [4.44, 5.02, 5.87], "O68": [10.13, 1.33, 6.89], "O69": [9.25, 3.42, 6.0], "O70": [6.61, 8.15, 5.13], "O74": [10.18, 6.01, 5.66], "O80": [1.31, 4.96, 5.44], "O83": [7.2, 5.54, 6.61], "O86": [3.93, 6.73, 4.03], "O88": [6.67, 5.46, 4.17], "O91": [2.73, 3.15, 7.21], "O94": [10.05, 9.96, 0.22], "O97": [1.43, 9.2, 8.32], "O99": [5.63, 2.97, 7.3], "O102": [6.98, 2.26, 5.11], "Be108": [0.57, 6.35, 6.07]}}]}